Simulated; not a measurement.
{"formula": "Zr2PdZn", "space_group": "P4/mmm", "property": "orbital make-up of the electronic states", "method": {"name": "r²SCAN, with Löwdin's projections of the states", "program": "our DFT code", "known_error": "In our tests on 61 crystals, our DFT code and VASP agreed within 0.05 eV on a centre and 1 point on a share nine times in ten, but another choice of orbitals often changes a share by 10 to 60% of itself, and typically moves a centre by 0.1 eV, or by 0.3 for an early metal's d and 0.7 for a metal's p."}, "notes": ["Our DFT code projects the states on free atoms' orbitals, made orthogonal by Löwdin's method, and our own script averages over energy, so counts and shares are approximate.", "A shell's centre is the mean energy of the middle 80% of its filled states, over all its element's atoms, and its marks are the means around their 10% and 90% points. Its count includes its share of the bonds, so a formally empty shell has one too.", "In our tests against measurement (in arXiv:1505.05245 and arXiv:2007.11150), r²SCAN put the d states of Zn and Cd 1.6 to 3.2 eV too high.", "Energies are from the Fermi level, and states are counted down to −12 eV, or −17 for Zr 4d and Zn 3d. A shell may have gaps between its marks, so its centre is a mean and needn't be a level. Weight in a distant band can pull a mark far out, and the centre too.", "Densities of states are of both spins, and are converged to about 5%, except beside narrow peaks and in dips. Those at the Fermi level are averaged over about 0.1 eV, so beside a steep edge they take in its tail.", "The rest of the states lies in shells that aren't named, such as most elements' outer s, or in no orbital, as between the atoms. Most metals' empty p shells aren't projected on, so their neighbours' counts and shares take in part of that weight."], "caution": "The crystal's structure or ground state is in some doubt; see the notes after the results.", "values": {"filled_shells": {"Zr 4d": {"electrons_per_atom": 3.2, "centre_eV": -1.99, "lower_mark_eV": -4.8, "upper_mark_eV": -0.3}, "Pd 4d": {"electrons_per_atom": 9.2, "centre_eV": -3.78, "lower_mark_eV": -4.6, "upper_mark_eV": -2.4}, "Zn 3d": {"electrons_per_atom": 9.9, "centre_eV": -7.28, "lower_mark_eV": -7.4, "upper_mark_eV": -7.2}}, "states_at_the_fermi_level_per_eV_per_atom": 0.66, "mean_states_per_eV_per_atom_in_ranges_from_the_fermi_level": {"−1.5 to 0 eV": 0.76, "−0.3 to 0 eV": 0.67, "0 to 0.3 eV": 0.83, "0 to 1.5 eV": 0.79}, "shares_at_the_fermi_level_percent": {"Zr 4d": 74, "Pd 4d": 10, "the rest": 16}, "states_at_the_fermi_level_per_eV_per_atom_of_its_element": {"Zr 4d": 0.98, "Pd 4d": 0.25, "Zn 3d": 0.012}}, "structure": {"cell": {"a": 4.481, "c": 3.688}, "sites": [["Zr", "2e", 0, 0.5, 0.5], ["Pd", "1a", 0, 0, 0], ["Zn", "1c", 0.5, 0.5, 0]], "relaxed_in": "r²SCAN", "starting_structure": "a calculated one from the Alexandria database"}, "ground_state": {"method": "r²SCAN", "program": "our DFT code", "energy_above_hull_meV_per_atom": 74, "magnetic_order": "antiferromagnetic", "kind_of_order_is_decided_in_this_method": false}, "notes_on_the_results": {"notes": ["Within 1.5 eV of the Fermi level the density of states, per eV and atom and averaged over about 0.1 eV, is highest (1.07) at +0.40 eV. It stays above half of that from −1.58 to +1.23 eV, which reaches beyond those 1.5 eV. Within 1.5 eV of the Fermi level it is lowest (0.47) at +1.35 eV.", "The remaining notes are on the crystal's structure and ground state.", "The magnetic order is undecided, since the lowest states are too close to rank with confidence. Only some starts reach its moments, and DFT often gives such a metal moments that the real one lacks, so this one's may not be real."]}, "run_times": {"this_property": ["Our DFT code, r²SCAN single point with density of states, 2 runs (8 atoms, 320 k-points, 2,025-point k-mesh for the density of states, spin-polarised): 22 to 23 s each on 16 vCPUs (AMD EPYC)."]}}